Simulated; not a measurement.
{"formula": "PrRu4P12", "space_group": "Im-3", "property": "the elastic constants, and the bulk, shear and Young's moduli", "method": {"name": "small strains, starting from the crystal as relaxed in optB88-vdW", "program": "VASP 6.6.1", "run_in": "optB88-vdW", "as_run": ["VASP strained the relaxed crystal, in optB88-vdW."], "in_general": "The cell is strained slightly along each independent direction, its atoms are relaxed, and the elastic constants are read from the stresses, in the ground state's own method and magnetic order. The moduli are Hill's means for a dense polycrystal at 0 K. They say how a perfect crystal gives at first, and nothing of when it yields or breaks. Our DFT code, VASP or ABINIT gives the forces and stresses, and our own scripts fit the constants to them. Outside our DFT code they also relax the atoms, and they correct VASP's stress for its cutoff.", "caveats": ["Our PAW files hold the 4f electrons of Pr in the core, as those of a trivalent ion, so its 4f moments and levels are left out unless a method treats that shell by name."]}, "notes": ["VASP strained the relaxed crystal, in optB88-vdW."], "structure": {"cell": {"a": 8.138}, "sites": [["Pr", "2a", 0, 0, 0], ["Ru", "8c", 0.25, 0.25, 0.25], ["P", "24g", 0, 0.1437, 0.3572]], "relaxed_in": "optB88-vdW", "starting_structure": "a calculated one from the Materials Project"}, "values": {"bulk_modulus_in_GPa": 157, "shear_modulus_in_GPa": 100, "Young's_modulus_in_GPa": 247}, "notes_on_the_results": {"notes": ["Elastic constants in GPa (atoms relaxed under strains of about 2%): C₁₁ = 289, C₁₂ = 91.6, C₄₄ = 100.", "A polycrystal, by Hill's mean: bulk modulus 157 GPa, shear modulus 99.6 GPa, Young's modulus 247 GPa, Poisson's ratio 0.24."]}, "run_times": {"this_calculation": ["The learned potential PET-OMat, finite-difference Hessian to precondition DFT's relaxation, 2 runs (17 atoms): 16 s each on 4 vCPUs (AMD EPYC).", "VASP, optB88-vdW relaxation in a fixed cell for the elastic constants, 2 runs (17 atoms, 8×8×8 k-mesh, 3 steps): 12 to 14 min each on 32 vCPUs (AMD EPYC).", "Together these used 14 vCPU-hours."]}}